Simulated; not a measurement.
{"formula": "NaV3F10", "space_group": "C2/c", "property": "electric field gradients and quadrupole couplings", "method": {"name": "r²SCAN+U (U = 1 eV on V)", "program": "dft", "known_error": "In our tests on 74 crystals, none a known magnet or with a U, 83 quadrupole couplings lay typically 10% from the measured ones, but small ones can be far off, and in four salts with nearly degenerate d orbitals Fe's Mössbauer splittings were mostly 1.6 to 3 times too large."}, "notes": ["The gradients are for atoms at rest. Vzz is the tensor's principal value of largest size. A coupling is the size of eQVzz/h, for the isotope's tabulated quadrupole moment Q (Stone, IAEA, INDC(NDS)-0833, 2021). A site's number counts its element's sites in the structure's order.", "The gradients are those of the magnetic state, whose order, uneven filling of the orbitals or slight distortion can give a site a gradient or an asymmetry that the structure's symmetry forbids. Where it makes a site's atoms differ, the largest is given. An NQR line leaves out the hyperfine field of that order, which would split it.", "The remaining notes are on the crystal's structure and ground state.", "In our tests on five chlorides and bromides, the gap in r²SCAN with a U was up to 1.5 eV too narrow. We have tested no fluoride, whose gap may be several eV too narrow.", "r²SCAN+U can choose the wrong magnetic order, or give one to a crystal that really has none.", "With a U, an order of the d orbitals can distort a crystal far more than it really does."], "caution": "Some of these results are doubtful; see the notes after them.", "structure": {"cell": {"a": 7.471, "b": 15.676, "c": 7.473, "beta": 119.98}, "sites": [["Na", "4e", 0, 0.1239, 0.25], ["V", "4e", 0, 0.3744, 0.25], ["V", "4e", 0, 0.6235, 0.25], ["V", "4e", 0, 0.8729, 0.25], ["F", "4e", 0, 0.2587, 0.25], ["F", "4e", 0, 0.5011, 0.25], ["F", "4e", 0, 0.7468, 0.25], ["F", "4e", 0, 0.989, 0.25], ["F", "8f", 0.0899, 0.3797, 0.5406], ["F", "8f", 0.1984, 0.1281, 0.6573], ["F", "8f", 0.2117, 0.1274, 0.0511]], "relaxed_in": "r²SCAN+U (U = 1 eV on V)", "starting_structure": "a calculated one from the Alexandria database"}, "values": {"sites": {"Na": {"Vzz_1e21_V_per_m2": -2.49, "asymmetry": 0.05, "Vzz_axis": "along b (towards a neighbouring F)", "isotope": "23Na", "quadrupole_coupling_size_MHz": 6.26, "highest_NQR_line_MHz": 3.13}, "V1": {"Vzz_1e21_V_per_m2": -8.23, "asymmetry": 0.42, "isotope": "51V", "quadrupole_coupling_size_MHz": 10.3, "highest_NQR_line_MHz": 2.18}, "V2": {"Vzz_1e21_V_per_m2": -9.05, "asymmetry": 0.18, "isotope": "51V", "quadrupole_coupling_size_MHz": 11.4, "highest_NQR_line_MHz": 2.43}, "V3": {"Vzz_1e21_V_per_m2": -7.39, "asymmetry": 0.37, "isotope": "51V", "quadrupole_coupling_size_MHz": 9.3, "highest_NQR_line_MHz": 1.96}, "F1": {"Vzz_1e21_V_per_m2": 7.18, "asymmetry": 0.87}, "F2": {"Vzz_1e21_V_per_m2": 10.5, "asymmetry": 0.22}, "F3": {"Vzz_1e21_V_per_m2": 10.6, "asymmetry": 0.17}, "F4": {"Vzz_1e21_V_per_m2": 7.3, "asymmetry": 0.69}, "F5": {"Vzz_1e21_V_per_m2": 9.08, "asymmetry": 0.21}, "F6": {"Vzz_1e21_V_per_m2": 8.92, "asymmetry": 0.26}, "F7": {"Vzz_1e21_V_per_m2": 8.83, "asymmetry": 0.13}}}, "ground_state": {"method": "r²SCAN+U", "program": "dft", "energy_above_hull_meV_per_atom": 8, "magnetic_order": "ferromagnetic"}, "notes_on_the_results": {"notes": ["Where the asymmetry is near 1, Vzz's sign and axis say little.", "The remaining notes are on the crystal's structure and ground state.", "The crystal's relaxation began in space group Fddd with 28 atoms in the primitive cell, and didn't keep that symmetry.", "The electrons with a U may settle in several states, and this is the lowest that a search found in this cell."]}, "run_times": {"this_property": ["r²SCAN+U single point with electric field gradients (28 atoms, 5×5×5 k-mesh, spin-polarised): 70 s on 16 vCPUs (Intel Xeon)."]}}